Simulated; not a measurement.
{"formula": "Ca4AsPO", "space_group": "I4mm", "property": "band gap", "method": {"name": "HSE06, without phonons or spin–orbit coupling, but for the values that name the coupling", "program": "dft", "known_error": "In our tests on 150 semiconductors to which it gave 1 to 4 eV, HSE06 missed the measured gap by 0.3 eV on average, and was up to about 1 eV too narrow in ionic ones."}, "notes": ["Coordinates of k are in the reciprocal axes of the conventional cell."], "values": {"band_gap_eV": 2.03, "gap_type": "indirect", "valence_top_at": "Γ", "conduction_bottom_at": "zone-boundary point k = (0, 0, 1)", "least_direct_gap_eV": 2.25, "least_direct_gap_at": "zone-boundary point k = (0, 0, 1)", "band_gap_with_spin_orbit_eV": 1.99}, "structure": {"cell": {"a": 4.508, "c": 15.245}, "sites": [["Ca", "2a", 0, 0, 0], ["Ca", "2a", 0, 0, 0.3455], ["Ca", "4b", 0, 0.5, 0.1679], ["As", "2a", 0, 0, 0.8071], ["P", "2a", 0, 0, 0.5342], ["O", "2a", 0, 0, 0.164]], "relaxed_in": "r²SCAN", "starting_structure": "a calculated one from the Alexandria database"}, "ground_state": {"method": "r²SCAN", "program": "dft", "energy_above_hull_meV_per_atom": 1, "band_gap_eV": 1.63, "magnetic_order": "none"}, "notes_on_the_results": {"notes": ["The gap with spin–orbit coupling is HSE06's, less the 0.04 eV that the coupling takes from the gap in r²SCAN on this structure."]}, "run_times": {"this_property": ["HSE06 single point with band energies (7 atoms, 75 k-points, bands at 1 k-point): 24 s on 16 vCPUs (AMD EPYC).", "r²SCAN+SOC single point with band energies (7 atoms, 75 k-points, with a search for the band edges over many further k-points): 17 s on 16 vCPUs (AMD EPYC).", "Together these used 11 vCPU-minutes.", "Of these, the runs added for a study of the band edges with spin–orbit coupling (methods run: r²SCAN+SOC) used 4.5 vCPU-minutes.", "A calculation may also rest on runs that weren't added for it."]}}